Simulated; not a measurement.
{"formula": "C12H12Br2N4O3", "space_group": "P2_1", "property": "relaxed structure and formation energy", "method": {"name": "r²SCAN+rVV10", "program": "dft", "known_error": "On molecular and organic crystals with hydrogen in our tests, none with a Hubbard U, it put 14 formation energies 0.1 eV per atom below their measured enthalpies, and made volumes 5% too small, on average. Its competing phases and elements may have used any of our builds. Put on one zero, their energies agreed within 0.13 meV per atom in nine of ten, but about one magnetic run in fifty ended in another state."}, "notes": ["The hull is built from a list of measured and predicted phases of these elements, in the same method. Most of those were relaxed by a learned potential and then loosely by DFT, which in a few left the potential's cell as it was.", "The formation energy leaves out zero-point energy, which matters with so much hydrogen, and in our tests those of compounds rich in N–H bonds lay 0.06 to 0.19 eV per atom below their measured enthalpies.", "The cohesive energy is relative to free atoms, and not to free molecules.", "An organic compound can lie far above the hull and still keep, since its bonds change only over high barriers.", "The groups are judged by their atoms' distances, and leave out bonds to metals.", "A label such as C1 counts that element's sites, in the structure's order.", "The formation energy is relative to graphite, H₂ molecules, O₂ molecules, N₂ molecules and solid Br₂.", "Our list of phases has no other structure of this formula, so none was compared.", "In a crystal of molecules, the gap in r²SCAN+rVV10 was typically 35 to 45% narrower than by G₀W₀ in our tests."], "structure": {"cell": {"a": 6.567, "b": 8.172, "c": 12.75, "beta": 98.44}, "sites": [["C", "2a", 0.0256, 0.0111, 0.243], ["C", "2a", 0.0458, 0.6714, 0.7105], ["C", "2a", 0.1097, 0.7823, 0.8065], ["C", "2a", 0.0951, 0.5, 0.8704], ["C", "2a", 0.1709, 0.2216, 0.4679], ["C", "2a", 0.2167, 0.6634, 0.8895], ["C", "2a", 0.222, 0.2062, 0.8684], ["C", "2a", 0.2563, 0.3791, 0.214], ["C", "2a", 0.2731, 0.3348, 0.3258], ["C", "2a", 0.3599, 0.2953, 0.5002], ["C", "2a", 0.4258, 0.3658, 0.4104], ["C", "2a", 0.4455, 0.4498, 0.8788], ["H", "2a", 0.0008, 0.4054, 0.7086], ["H", "2a", 0.0545, 0.3882, 0.0781], ["H", "2a", 0.1726, 0.939, 0.0842], ["H", "2a", 0.178, 0.6518, 0.6692], ["H", "2a", 0.1337, 0.1783, 0.7907], ["H", "2a", 0.1904, 1.018, 0.24], ["H", "2a", 0.1362, 0.1631, 0.9301], ["H", "2a", 0.2132, 0.8806, 0.7891], ["H", "2a", 0.2157, 0.7073, 0.9704], ["H", "2a", 0.3698, 0.1435, 0.8744], ["H", "2a", 0.4362, 0.9361, 0.5925], ["H", "2a", 0.4575, 0.1918, 0.1063], ["O", "2a", 0.0311, 0.9749, 0.0524], ["O", "2a", 0.3914, 0.8726, 0.1202], ["O", "2a", 0.4011, 0.4397, 0.1755], ["N", "2a", 0.0728, 0.3451, 0.1543], ["N", "2a", 0.1172, 0.2481, 0.3622], ["N", "2a", 0.2597, 0.3796, 0.8797], ["N", "2a", 0.4221, 0.6158, 0.8724], ["Br", "2a", -0.0048, 0.1185, 0.5485], ["Br", "2a", 0.4869, 0.3104, 0.6409]], "relaxed_in": "r²SCAN+rVV10", "before_relaxation": {"source": "a measured one from the Crystallography Open Database", "space_group": "P2_1", "cell": {"a": 6.784, "b": 8.118, "c": 12.958, "beta": 100.12}, "sites": [["C", "2a", 0.0238, 0, 0.242], ["C", "2a", 0.0382, 0.663, 0.7125], ["C", "2a", 0.0955, 0.777, 0.8077], ["C", "2a", 0.0979, 0.4905, 0.8712], ["C", "2a", 0.1721, 0.2147, 0.4676], ["C", "2a", 0.2047, 0.6609, 0.8916], ["C", "2a", 0.2436, 0.2014, 0.8701], ["C", "2a", 0.2636, 0.3681, 0.2186], ["C", "2a", 0.2761, 0.3256, 0.3294], ["C", "2a", 0.3546, 0.2901, 0.5028], ["C", "2a", 0.4212, 0.3584, 0.4151], ["C", "2a", 0.4426, 0.4582, 0.881], ["H", "2a", 0.0086, 0.4056, 0.7156], ["H", "2a", 0.07, 0.3719, 0.0909], ["H", "2a", 0.143, 0.9539, 0.081], ["H", "2a", 0.1574, 0.6444, 0.6783], ["H", "2a", 0.16, 0.1764, 0.8022], ["H", "2a", 0.1694, 0.9992, 0.2409], ["H", "2a", 0.1795, 0.1583, 0.9266], ["H", "2a", 0.183, 0.8699, 0.7927], ["H", "2a", 0.2008, 0.7023, 0.9639], ["H", "2a", 0.3753, 0.15, 0.8736], ["H", "2a", 0.457, 0.9161, 0.5848], ["H", "2a", 0.495, 0.1919, 0.11], ["O", "2a", 0.0193, 0.953, 0.0535], ["O", "2a", 0.3943, 0.8897, 0.1198], ["O", "2a", 0.4064, 0.4258, 0.1838], ["N", "2a", 0.0851, 0.336, 0.1562], ["N", "2a", 0.1226, 0.239, 0.3623], ["N", "2a", 0.2672, 0.3775, 0.8815], ["N", "2a", 0.4069, 0.6229, 0.8777], ["Br", "2a", 0.0001, 0.1111, 0.5439], ["Br", "2a", 0.4781, 0.307, 0.6432]]}}, "values": {"formation_energy_eV_per_atom": -0.229, "energy_above_hull_meV_per_atom": 264, "cohesive_energy_eV_per_atom": 4.81, "band_gap_eV": 3.61, "gap_is_direct": true, "least_direct_gap_eV": 3.61, "density_g_per_cm3": 2.06, "volume_Å3_per_atom": 10.26, "magnetic_order": "none", "covalent_groups_of_non_metals_per_formula_unit": {"C12H12Br2N4O3": 1}, "dimensions_of_bonding": 0, "is_polar": true, "nearest_neighbours_Å": {"H–O": 1.0, "H–N": 1.01, "C–H": 1.08, "C–O": 1.24, "C–N": 1.35, "C–C": 1.38, "C–Br": 1.86}, "neighbours": {"C1": "2 H at 1.09 Å (108° apart) and 2 C at 1.54 and 1.55 Å (C–C–C 105°)", "C2, C3 and C6": "1 H at 1.09 to 1.10 Å, 1 N at 1.45 to 1.46 Å and 2 C at 1.53 to 1.56 Å", "C4": "1 O at 1.39 Å, 1 N at 1.45 Å and 2 C at 1.55 and 1.56 Å", "C5": "1 N at 1.36 Å, 1 C at 1.39 Å (N–C–C 108°) and 1 Br at 1.86 Å", "C7": "3 H (2 at 1.09 and 1 at 1.10 Å) and 1 N at 1.44 Å", "C8": "1 O at 1.24 Å, 1 N at 1.36 Å and 1 C at 1.46 Å", "C9": "1 N at 1.38 Å and 2 C at 1.38 and 1.46 Å", "C10": "2 C at 1.39 and 1.41 Å (108° apart) and 1 Br at 1.87 Å", "C11": "1 H at 1.08 Å and 2 C at 1.38 and 1.41 Å (C–C–C 107°)", "C12": "1 O at 1.24 Å and 2 N at 1.35 and 1.37 Å", "H1, H4, H5, H6, H7, H8, H9, H10 and H11": "1 C at 1.08 to 1.10 Å", "H2": "1 N at 1.02 Å, facing 1 O at 1.82 Å (N–H···O 168°)", "H3": "1 O at 1.00 Å, facing 1 O at 1.54 Å (O–H···O 173°)", "H12": "1 N at 1.01 Å, facing 1 O at 2.26 Å (N–H···O 128°)", "O1": "1 H at 1.00 Å and 1 C at 1.39 Å", "O2 and O3": "1 C at 1.24 Å", "N1 and N4": "1 H at 1.01 to 1.02 Å and 2 C at 1.36 to 1.46 Å (C–N–C 111 to 126°)", "N2 and N3": "3 C at 1.35 to 1.45 Å", "Br1 and Br2": "1 C at 1.86 to 1.87 Å"}, "lowest_mixture_of_other_formulas": [{"formula": "NH4Br", "space_group": "P-43m", "share_of_atoms": 0.364, "formation_energy_eV_per_atom": -0.6, "structure_is_from": "the Materials Project"}, {"formula": "C", "share_of_atoms": 0.303}, {"formula": "C3H3O3N3", "space_group": "C2/c", "share_of_atoms": 0.182, "formation_energy_eV_per_atom": -0.711, "structure_is_from": "the Materials Project"}, {"formula": "NH4HCO3", "space_group": "Pccn", "share_of_atoms": 0.151, "formation_energy_eV_per_atom": -0.965, "structure_is_from": "the Materials Project"}], "energy_above_that_mixture_meV_per_atom": 264}, "measured": ["Measured at 100 K: a = 6.784 Å, b = 8.118 Å, c = 12.958 Å and β = 100.12° (Movassaghi et al., Chemical science, 2010; COD 1515842). The relaxed volume is 3.7% smaller. In the measured cell, the relaxed fractional coordinates put every atom but H within 0.19 Å of its measured place, and every H within 0.31 Å. A measured place of H is often rough, above all where it was found with X-rays, which hardly see H and put it too near the atom that it is bonded to."], "notes_on_the_results": {"notes": ["DFT reaches this structure both by itself and after a learned potential has taken the relaxation's first steps. No distortion of lower symmetry was looked for, except any that an order of spins or orbitals brings, so the crystal may be unstable against one.", "The strongest bonds, judged by their lengths, form separate C₁₂H₁₂O₃N₄Br₂ groups, and the shortest contact between those is H–O at 1.54 Å. Between atoms other than H it is O–O at 2.54 Å.", "No moments survive from a start with parallel spins.", "The band gap is direct, at the zone-boundary point k = (0, 0, 0.5). The valence bands are as high at a point near k = (0.13, 0, 0.11), to within 0.01 eV. Here k is in the reciprocal axes of the conventional cell."]}, "run_times": {"relaxation_and_ground_state": ["The learned potential PET-MAD, first guess at the structure, which DFT may not use (66 atoms): 64 s on 4 vCPUs (AMD EPYC).", "r²SCAN+rVV10 single point, 2 runs (66 atoms, spin-polarised): 25 s (18 k-points) and 26 s (16 k-points) on 16 vCPUs (Intel Xeon).", "r²SCAN+rVV10 relaxation, 5 runs (66 atoms): from 27 s (16 k-points, 2 steps) to 94 s (16 k-points, 18 steps) on 16 vCPUs (Intel Xeon), summing to 4.8 min.", "r²SCAN+rVV10 single point with band energies, 2 runs (66 atoms, 16 k-points): 28 s (bands at 28 k-points) and 29 s (bands at 69 k-points) on 16 vCPUs (AMD EPYC).", "Together these used 1.8 vCPU-hours."]}}